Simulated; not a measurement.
{"property": "how strain changes a hop's barrier", "host": "rutile GeO2", "formula": "GeO2", "defect": "an interstitial Br", "symbol": "Br_i", "method": "Plane-wave PAW DFT, in a supercell of 144 sites with one k-point away from Γ, Gaussian smearing of 0.01 eV and no symmetry, at 0 K and without vibrations, dispersion or spin–orbit coupling. The starts are the lowest form and the highest saddle of the lowest path for long-range travel that a search with elastic bands had found in r²SCAN, without strain and with an older build. r²SCAN relaxed the atoms to 0.005 eV/Å without strain, and to 0.01 at each strain of the series. The saddle, to twice those forces, came from a minimum-mode search that tested its curvature and order once but not its ends, and was mostly followed by relaxations across that mode and our own Newton steps along it. HSE06 and PBEsol each moved the atoms again, without strain. Each method has its own lattice and elastic constants, and its cutoff's middle is 570 eV in r²SCAN, 510 eV in HSE06 and 510 eV in PBEsol. Each relaxed cell was searched for lower electronic states. A strained one starts from the unstrained structure and magnetic order, so another form may come lower under strain. Dipoles come from the stress less the perfect supercell's, averaged over the defect's own symmetry. Charged formation energies have Kumagai and Oba's correction, with r²SCAN's static permittivity and its slope in the strain. Their dipoles take the band edge's own slope, in place of the program's estimated offset. A barrier is a plain difference of energies.", "known_error": "This kind missed its check against measurements. The main methods missed five measured migration volumes, all small, by 93% of their mean size on average. Only one was in a host with a gap, germanium, where r²SCAN has the right sign but over twice the size. No saddle's anisotropy was checked. A migration volume can depend on the supercell's size, mostly in oxides and Ge. In r²SCAN a larger supercell changed 13 of 77 migration volumes by over 10% and 0.5 Å³, with a median of 19% among those. Ten of them were among the 32 in oxides, and two among the five in Ge.", "definitions": "Strain and stress are positive in tension. The conventional cell's a lies along x and its b in the plane of x and y, and tensors are listed as xx, yy, zz, yz, xz and xy. The elastic dipole is minus the formation energy's slope in the strain, with the atoms' chemical potentials fixed. The relaxation volume is that energy's slope in the pressure, where 1 Å³ is 6.24 meV/GPa. It's the crystal's change of volume at a fixed number of sites. An atom's listed neighbours are only its nearest, and may leave out bonds that are over about a tenth longer. A charged defect's values depend on where its electrons go, and have the Fermi level tied to the valence band's top unless they name the conduction band. Where a strain splits either edge, dipoles and slopes take its mean. The barrier is the saddle's energy over the lowest form's, which needn't lie beside it, and leaves out the defect's formation. The migration dipole is the saddle's less the mean over the lowest form's orientations, and a positive migration volume means that pressure raises the barrier. Under biaxial strain the crystal is a film on the named plane with a free face, and under uniaxial stress a bar along the named direction with free sides, both by linear elasticity. Slopes are for the printed orientation under each equivalent plane or direction. The series takes at each sign the one that lowers the energy most, as if the defect could turn, and does so for the form and the saddle separately, so it gives the easiest copy of this hop, which needn't be enough for long-range travel. The barrier's slopes hold only while a strain splits the lowest form's orientations by less than kT.", "notes": ["This charge needn't be the stable one at a given Fermi level.", "Without strain, one such path runs only along one line, or any equivalent one, and the search found none as low that spreads further.", "The series has no value for the saddle at a biaxial strain of +2%, since its run didn't finish."], "host_crystal": {"space_group": "P4_2/mnm", "a_b_c_Å": {"r²SCAN": [4.412, 4.412, 2.87], "HSE06": [4.408, 4.408, 2.861], "PBEsol": [4.428, 4.428, 2.884]}, "volume_per_atom_Å3": {"r²SCAN": 9.31, "HSE06": 9.27, "PBEsol": 9.42}, "bulk_modulus_GPa": {"r²SCAN": 241, "HSE06": 244, "PBEsol": 220}, "elastic_constants_in_r²SCAN_GPa": {"C11": 324, "C12": 181, "C13": 177, "C33": 581, "C44": 157, "C66": 259}, "band_gap_eV": {"r²SCAN": 2.5, "HSE06": 3.85, "PBEsol": 1.58}, "gap_under_pressure_meV_per_GPa": {"r²SCAN": 51.4, "HSE06": 52.8, "PBEsol": 51.4}}, "lowest_form": {"charge": 1, "net_spin_μB": 0, "structure_in_r²SCAN": {"point_group_within_0.1_Å": "1", "in_words": "One Br lies between the sites, with 2 O at 1.87 to 1.89 Å and 1 Ge at 2.31 Å. One Ge lies between the sites, with 3 O at 1.73 to 1.77 Å, 1 O at 1.99 Å and 1 Br at 2.31 Å. A site of Ge, which in the perfect crystal has 6 neighbours at a mean 1.89 Å, is empty, with 6 O at 2.02 to 2.27 Å from its middle. The host's other largest moves are O by 0.57 Å, O by 0.47 Å, O by 0.33 Å and O by 0.32 Å.", "nearest_atoms_Å": ["Ge -0.16 1.12 0.15", "Br 0.05 -1.14 -0.33", "O 1.54 1.43 0.17", "O -0.84 0.91 1.74", "O -0.79 1.09 -1.50", "O -1.70 -1.29 0.30", "O 1.42 -0.66 -1.54", "O -1.10 2.87 0.18", "O 1.17 -0.80 1.87"]}, "Bader_charges_and_volumes_in_r²SCAN": "Br +0.47 e and 14.4 Å³; Ge +2.42 e and 6.6 Å³; the perfect host's Ge +2.61 e and 5.9 Å³; the perfect host's O -1.31 e and 11.0 Å³", "elastic_dipole_eV": {"r²SCAN": [43.1, 33.2, 42.9, -4.4, -1.6, 3.1], "HSE06": [43.2, 33.1, 43.1, -4.5, -1.7, 3.4], "PBEsol": [39.1, 30.0, 39.2, -3.8, -1.5, 2.8]}, "relaxation_volume_Å3": {"r²SCAN": 25.9, "HSE06": 25.5, "PBEsol": 25.6}, "relaxation_volume_with_the_Fermi_level_at_the_conduction_band_Å3": {"r²SCAN": 34.1, "HSE06": 34.0, "PBEsol": 33.8}}, "saddle": {"charge": 1, "net_spin_μB": 0, "structure_in_r²SCAN": {"point_group_within_0.1_Å": "1", "in_words": "One Br lies between the sites, with 1 O at 1.77 Å, 1 Ge at 2.22 Å and 1 Ge at 2.41 Å. One O lies between the sites, with 1 Br at 1.77 Å and 1 Ge at 1.80 Å. A site of O, which in the perfect crystal has 3 neighbours at a mean 1.89 Å, is empty, with 3 Ge at 2.11 to 2.27 Å from its middle. The host's other largest moves are Ge by 0.40 Å, Ge by 0.37 Å and O by 0.35 Å.", "nearest_atoms_Å": ["O -0.49 0.50 -0.54", "Br 0.51 -0.56 0.48", "Ge 0.88 1.11 -1.54", "Ge 0.89 1.28 1.66", "Ge -1.68 -1.48 0.04", "O -0.72 -2.41 1.57"]}, "Bader_charges_and_volumes_in_r²SCAN": "Br +0.41 e and 13.6 Å³; O -0.99 e and 9.1 Å³", "elastic_dipole_eV": {"r²SCAN": [37.9, 39.1, 37.5, -6.0, 2.6, 7.9], "HSE06": [37.7, 39.4, 37.7, -6.2, 2.7, 9.0], "PBEsol": [33.8, 35.2, 34.4, -5.6, 2.2, 7.9]}, "relaxation_volume_Å3": {"r²SCAN": 25.5, "HSE06": 25.3, "PBEsol": 25.1}, "relaxation_volume_with_the_Fermi_level_at_the_conduction_band_Å3": {"r²SCAN": 33.8, "HSE06": 33.7, "PBEsol": 33.3}}, "hop": {"largest_moves_between_its_ends": "Br by (1.1, 1.0, 0.4) Å, Ge by (0.9, -0.3, -0.1) Å and Ge by (0.2, 0.9, 0.0) Å", "barrier_eV": {"r²SCAN": 0.75, "HSE06": 0.79, "PBEsol": 0.68}, "migration_dipole_eV": {"r²SCAN": [-0.3, 1.0, -5.4, -6.0, 2.6, 7.9], "HSE06": [-0.4, 1.3, -5.4, -6.2, 2.7, 9.0], "PBEsol": [-0.7, 0.7, -4.7, -5.6, 2.2, 7.9]}, "migration_volume_Å3": {"r²SCAN": -0.4, "HSE06": -0.3, "PBEsol": -0.5}, "slopes_of_the_barrier": {"meV_per_%_of_biaxial_strain": {"(0 0 1)": {"r²SCAN": -40, "HSE06": -42, "PBEsol": -29}}, "meV_per_%_of_strain_under_uniaxial_stress": {"[1 0 0]": {"r²SCAN": -1, "HSE06": 1, "PBEsol": 3}, "[0 1 0]": {"r²SCAN": -20, "HSE06": -24, "PBEsol": -18}}}, "classical_rates_with_an_assumed_prefactor_of_1e13_per_s": {"at_400_°C": {"log10_of_hops_per_s": {"r²SCAN": 7.4, "HSE06": 7.1, "PBEsol": 7.9}, "factor_at_1_GPa_of_pressure": {"r²SCAN": 1.0, "HSE06": 1.0, "PBEsol": 1.1}, "range_of_the_methods_in_decades": 0.8}}}, "agreement_of_the_methods": "Each of the defect's volumes and slopes has 3 methods. Of the 7 that aren't close to zero, they agree on every sign, and their range is a median 2% of the largest size.", "series_in_r²SCAN": {"hydrostatic_pressure": {"volume_change_%": [-1.5, 0.0, 1.5], "pressure_GPa": [3.79, 0.0, -3.44], "lowest_form": {"mean_distance_from_Br_to_its_2_nearest_O_Å": [1.874, 1.879, 1.885]}, "saddle": {"mean_distance_from_Br_to_its_1_nearest_O_Å": [1.773, 1.773, 1.773]}, "barrier_eV": [0.741, 0.754, 0.758]}, "biaxial_strain_on_(0 0 1)": {"strain_%": [-2.0, -1.0, 0.0, 1.0, 2.0], "stress_GPa": [-8.91, -4.21, 0.0, 3.72, 6.98], "volume_change_per_unit_strain": 1.39, "lowest_form": {"mean_distance_from_Br_to_its_2_nearest_O_Å": [1.867, 1.873, 1.879, 1.886, 1.893]}, "saddle": {"mean_distance_from_Br_to_its_1_nearest_O_Å": [1.774, 1.772, 1.773, 1.775, null]}, "barrier_eV": [0.783, 0.782, 0.754, 0.703, null]}, "uniaxial_stress_along_[1 0 0]_unless_another_is_named": {"strain_%": [-1.0, 0.0, 1.0], "stress_GPa": [-2.09, 0.0, 2.06], "volume_change_per_unit_strain": 0.37, "lowest_form": {"direction": ["[0 1 0]", null, "[1 0 0]"], "mean_distance_from_Br_to_its_2_nearest_O_Å": [1.879, 1.879, 1.883]}, "saddle": {"direction": ["[1 0 0]", null, "[0 1 0]"], "mean_distance_from_Br_to_its_1_nearest_O_Å": [1.777, 1.773, 1.776]}, "barrier_eV": [0.827, 0.754, 0.804]}}, "run_times": ["r²SCAN relaxation and search for lower states of the perfect supercell, in the DFT code (144 atoms): 155 s on 8 vCPUs (Intel Xeon).", "r²SCAN relaxation and search for lower states, in the DFT code (145 atoms): 190 s on 8 vCPUs (AMD EPYC 9755).", "r²SCAN relaxations and searches for lower states under strain of the perfect supercell, in the DFT code, 4 runs (144 atoms): 183 to 333 s each on 8 vCPUs (AMD EPYC).", "r²SCAN relaxations and searches for lower states under strain, in the DFT code (145 atoms): 1,182 s on 8 vCPUs (AMD EPYC 9755).", "r²SCAN saddle search and search for lower states, in the DFT code (145 atoms): 644 s on 8 vCPUs (AMD EPYC 9755).", "r²SCAN saddle searches and searches for lower states under strain, in the DFT code (145 atoms): 2,262 s on 8 vCPUs (AMD EPYC 9755).", "HSE06 relaxation and search for lower states of the perfect supercell, in the DFT code (144 atoms): 21 s on one H200.", "HSE06 relaxation and search for lower states, in the DFT code (145 atoms): 29 s on one H100.", "HSE06 saddle search and search for lower states, in the DFT code (145 atoms): 30 s on one H100.", "PBEsol relaxation and search for lower states of the perfect supercell, in the DFT code (144 atoms): 51 s on 8 vCPUs (AMD EPYC).", "PBEsol relaxation and search for lower states, in the DFT code (145 atoms): 104 s on 8 vCPUs (AMD EPYC 9755).", "PBEsol saddle search and search for lower states, in the DFT code (145 atoms): 125 s on 8 vCPUs (AMD EPYC 9755)."]}